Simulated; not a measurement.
{"formula": "Ca6Pt2In", "space_group": "Immm", "property": "plasma frequency and Fermi velocity", "method": {"name": "r²SCAN", "program": "The DFT code and BoltzTraP2 26.3.1", "known_error": "In our tests on 28 metals, its plasma frequencies missed the measured ones by 13% in the median and were mostly too high, most of all in the magnets Fe and FeSn, at 1.7 and 2.6 times the measured."}, "notes": ["BoltzTraP2 interpolated the bands from 1331 irreducible k-points. The sums over the Fermi surface are at 300 K, without spin–orbit coupling. The plasma frequency is Drude's, unscreened. All electrons are taken to have one mean free path λ, which isn't calculated. Correlations that make electrons heavier are left out.", "These are the figures of the magnetic order that is given, and can change much with that order."], "caution": "The crystal's structure or ground state is in some doubt; see the notes after the results.", "values": {"plasma_frequency_eV": 2.3, "rms_fermi_velocity_1e5_m_per_s": 3.15, "resistivity_times_mean_free_path_1e-16_ohm_m2": 33.2, "lowest_plasma_frequency_eV": 1.61, "highest_plasma_frequency_eV": 2.84, "resistivity_times_mean_free_path_along_best_axis_1e-16_ohm_m2": 24.3, "resistivity_times_mean_free_path_along_worst_axis_1e-16_ohm_m2": 56.9, "spin_polarisation_of_current_percent": -15}, "structure": {"cell": {"a": 9.622, "b": 9.769, "c": 11.069}, "sites": [["Ca", "8l", 0, 0.3038, 0.2445], ["Ca", "8m", 0.1788, 0, 0.1568], ["Ca", "8n", 0.2937, 0.3225, 0], ["Pt", "4g", 0, 0.1965, 0], ["Pt", "4i", 0, 0, 0.3675], ["In", "2b", 0, 0.5, 0.5], ["In", "2d", 0.5, 0, 0.5]], "relaxed_in": "r²SCAN", "starting_structure": "a calculated one from the Alexandria database"}, "ground_state": {"method": "r²SCAN", "program": "dft", "energy_above_hull_meV_per_atom": 45, "magnetic_order": "ferromagnetic"}, "notes_on_the_results": {"notes": ["The plasma frequency is 2.84 eV along b, 2.28 along a and 1.61 along c, with a root mean square of 2.30.", "The resistivity times λ is 24.3 × 10⁻¹⁶ Ω m² along b, 31.6 along a and 56.9 along c, with a harmonic mean of 33.2.", "The mean plasma frequency is 1.50 eV for the majority spin and 1.75 eV for the minority spin, which add in squares. In these sums the two spins have 0.23 and 0.36 states per eV and atom, with root-mean-square velocities of 3.28 and 3.06 × 10⁵ m/s. With one relaxation time, the current's spin polarisation is 15%, in favour of the minority spin.", "The remaining notes are on the crystal's structure and ground state.", "DFT often gives a metal weak moments that the real one lacks, so this one's may not be real."]}, "run_times": {"this_property": ["r²SCAN single point with band energies, 11 runs (18 atoms, 192 k-points, spin-polarised): from 76 s (bands at 38 k-points) to 5.1 min (bands at 320 k-points) on 16 vCPUs (AMD EPYC), summing to 33 min.", "BoltzTraP2, band interpolation and Boltzmann transport, 5 runs (18 atoms): from 4 s (19 bands, 38 irreducible k-points) to 12 s (18 bands, 1,331 irreducible k-points) on 4 vCPUs (AMD EPYC), summing to 29 s.", "Together these used 8.8 vCPU-hours."]}}